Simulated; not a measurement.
{"formula": "Y2Pd6Ge", "space_group": "P-3m1", "property": "orbital make-up of the electronic states", "method": {"name": "r²SCAN, with Löwdin's projections of the states", "program": "our DFT code", "known_error": "In our tests on 61 crystals, our DFT code and VASP agreed within 0.05 eV on a centre and 1 point on a share nine times in ten, but another choice of orbitals often changes a share by 10 to 60% of itself, and typically moves a centre by 0.1 eV, or by 0.3 for an early metal's d and 0.7 for a metal's p."}, "notes": ["Our DFT code projects the states on free atoms' orbitals, made orthogonal by Löwdin's method, and our own script averages over energy, so counts and shares are approximate.", "A shell's centre is the mean energy of the middle 80% of its filled states, over all its element's atoms, and its marks are the means around their 10% and 90% points. Its count includes its share of the bonds, so a formally empty shell has one too.", "Energies are from the Fermi level, and states are counted down to −12 eV, or −17 for Y 4d, Ge 4s and Ge 4p. A shell may have gaps between its marks, so its centre is a mean and needn't be a level. Weight in a distant band can pull a mark far out, and the centre too.", "Densities of states are of both spins, and are converged to about 5%, except beside narrow peaks and in dips. Those at the Fermi level are averaged over about 0.1 eV, so beside a steep edge they take in its tail.", "The rest of the states lies in shells that aren't named, such as most elements' outer s, or in no orbital, as between the atoms. Most metals' empty p shells aren't projected on, so their neighbours' counts and shares take in part of that weight.", "The d shell of Y is wide enough to take in part of the neighbours' states, so its weight in the filled states and at the Fermi level can be too high."], "values": {"filled_shells": {"Y 4d": {"electrons_per_atom": 1.8, "centre_eV": -2.93, "lower_mark_eV": -5.2, "upper_mark_eV": -0.7}, "Pd 4d": {"electrons_per_atom": 9.3, "centre_eV": -3.26, "lower_mark_eV": -4.8, "upper_mark_eV": -1.6}, "Ge 4s": {"electrons_per_atom": 1.4, "centre_eV": -9.71, "lower_mark_eV": -10.4, "upper_mark_eV": -2.7}, "Ge 4p": {"electrons_per_atom": 2.8, "centre_eV": -4.27, "lower_mark_eV": -5.8, "upper_mark_eV": -0.6}}, "states_at_the_fermi_level_per_eV_per_atom": 0.4, "mean_states_per_eV_per_atom_in_ranges_from_the_fermi_level": {"−1.5 to 0 eV": 0.49, "−0.3 to 0 eV": 0.35, "0 to 0.3 eV": 0.41, "0 to 1.5 eV": 0.46}, "shares_at_the_fermi_level_percent": {"Pd 4d": 35, "Ge 4p": 21, "Y 4d": 19, "Ge 4s": 1, "the rest": 24}, "states_at_the_fermi_level_per_eV_per_atom_of_its_element": {"Y 4d": 0.35, "Pd 4d": 0.21, "Ge 4s": 0.053, "Ge 4p": 0.75}}, "structure": {"cell": {"a": 5.678, "c": 5.728}, "sites": [["Y", "2d", "1/3", "2/3", 0.1762], ["Pd", "6i", 0.1731, 0.8269, 0.6925], ["Ge", "1a", 0, 0, 0]], "relaxed_in": "r²SCAN", "starting_structure": "a calculated one from the Alexandria database"}, "ground_state": {"method": "r²SCAN", "program": "our DFT code", "energy_above_hull_meV_per_atom": 35, "magnetic_order": "none"}, "notes_on_the_results": {"notes": ["Within 1.5 eV of the Fermi level the density of states, per eV and atom and averaged over about 0.1 eV, is highest (1.11) at the lower end of that range. Within 1.5 eV of the Fermi level it is lowest (0.23) at +0.95 eV."]}, "run_times": {"this_property": ["Our DFT code, r²SCAN single point with density of states (9 atoms, 294 k-points, 2,352-point k-mesh for the density of states): 21 s on 16 vCPUs (AMD EPYC)."]}}